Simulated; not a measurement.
{"formula": "BiMnSn2Te5", "space_group": "P2_1", "property": "Mössbauer parameters", "of": {"nucleus": "119Sn"}, "method": {"name": "r²SCAN+rVV10", "program": "dft", "known_error": "In our tests its isomer shifts missed 27 measured ones by 0.12 mm/s on average, and its splittings were typically a quarter off, and too large for tin(II)."}, "notes": ["The parameters are for atoms at rest. Velocities are for the γ ray of 23.87 keV. The splitting has the sign of eQVzz, for the excited level's tabulated quadrupole moment Q of −132 mb (Stone, IAEA, INDC(NDS)-0833, 2021). A site's number counts its element's sites in the structure's order.", "The hyperfine field rests on the calculated magnetic order, leaves out its orbital and dipolar parts, and isn't given as a value. At Sb in Pd₂MnSb it was 15% too large (Phys. Rev. C 13, OSTI 7362589).", "The isomer shift is against CaSnO₃ or SnO₂, from the density at the nucleus by a straight line that is fitted to the measured shifts of 27 sites. How well it ranks similar crystals hasn't been tested.", "Spin–orbit coupling is left out, which can move the gradients at and beside Bi, Sn and Te. In our tests it moved some heavy elements' by next to nothing, and Bi's in Bi₂Se₃ by over half.", "The gradients are those of the magnetic state, whose order, uneven filling of the orbitals or slight distortion can give a site a gradient or an asymmetry that the structure's symmetry forbids.", "The remaining notes are on the crystal's structure and ground state.", "Without spin–orbit coupling, the gap in r²SCAN+rVV10 of a compound of Pb, Bi or Po can be far wider than the real one, as it is in PbTe and Bi₂Te₃.", "r²SCAN+rVV10 can choose the wrong magnetic order, or give one to a crystal that really has none."], "structure": {"cell": {"a": 4.328, "b": 13.731, "c": 9.829, "beta": 102.27}, "sites": [["Bi", "2a", 0.2009, 0, 0.4326], ["Mn", "2a", 0.4754, 0.4456, 0.9348], ["Sn", "2a", 0.0246, 0.32, 0.2609], ["Sn", "2a", 0.1054, 0.6807, 0.2232], ["Te", "2a", 0.062, 0.0544, 0.1393], ["Te", "2a", 0.2704, 0.6561, 0.5305], ["Te", "2a", 0.3425, 0.3459, 0.6913], ["Te", "2a", 0.3708, 0.0159, 0.7975], ["Te", "2a", 0.4453, 0.2728, 0.0574]], "relaxed_in": "r²SCAN+rVV10", "starting_structure": "a calculated one from the Alexandria database"}, "values": {"sites": {"Sn1": {"isomer_shift_mm_per_s": 3.38, "quadrupole_splitting_mm_per_s": -1.27, "Vzz_1e21_V_per_m2": 13.9, "asymmetry": 0.79, "Vzz_axis": "at 85° to its shortest bond (to Te)", "contact_hyperfine_field_T": null}, "Sn2": {"isomer_shift_mm_per_s": 3.38, "quadrupole_splitting_mm_per_s": -0.65, "Vzz_1e21_V_per_m2": 7.2, "asymmetry": 0.77, "Vzz_axis": "towards a neighbouring Te", "contact_hyperfine_field_T": null}}, "mean_isomer_shift_mm_per_s": 3.38}, "ground_state": {"method": "r²SCAN+rVV10", "program": "dft", "energy_above_hull_meV_per_atom": 88, "magnetic_order": "antiferromagnetic"}, "notes_on_the_results": {"notes": ["At Sn1 the calculation gives a contact hyperfine field of size 6.3 T.", "At Sn2 the calculation gives a contact hyperfine field of size 1.1 T.", "By Löwdin's projections, Sn1's valence shell holds 1.88 s and 1.95 p electrons, of which the p orbital along the axis of Vzz holds 0.58 electrons, and the two across it 0.69 each on average; Sn2's valence shell holds 1.86 s and 1.99 p electrons, of which the p orbital along the axis of Vzz holds 0.62 electrons, and the two across it 0.69 each on average. These counts move charge from anions to cations, so they compare only between sites with like neighbours, and to about 0.03 electron. In our tests an imbalance of under 0.2 electron followed the gradient poorly. In a few test crystals an s electron was worth about +3.6 mm/s of shift, and a p electron −0.4.", "The remaining notes are on the crystal's structure and ground state.", "The crystal's relaxation began in space group Cmc2_1 with 18 atoms in the primitive cell, and didn't keep that symmetry."]}, "run_times": {"this_property": ["r²SCAN+rVV10 single point with electric field gradients (36 atoms, 96 k-points, spin-polarised): 20 min on 16 vCPUs (AMD EPYC).", "r²SCAN+rVV10 single point (36 atoms, 96 k-points, spin-polarised): 22 min on 16 vCPUs (AMD EPYC).", "Together these used 11 vCPU-hours."]}}